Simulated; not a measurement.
{"formula": "Y5Mg2Fe2", "space_group": "Cmce", "property": "Bader charges", "method": {"name": "r²SCAN, with Bader's analysis of the density", "program": "our DFT code", "known_error": "In our tests on over 100 crystals, our DFT code's and VASP's mean charges of an element differed by 0.01 e in the median, and by about 0.3 e at most, in perchlorates, where our DFT code's match a calculation with all the electrons."}, "notes": ["Sites are numbered by element in the order of the structure's list, and are given only where an element's atoms differ by 0.05 e or more.", "A Bader charge is not an oxidation state: in a salt it's usually smaller, and in an alloy it also counts how the atoms share the space.", "Our own script averages the atoms' charges, and gives any maximum of the density on a bond between two like atoms of a non-metal or metalloid to those atoms.", "Electrons between the atoms, as in an electride, count as an atom's unless the density has a maximum there.", "The remaining notes are on the crystal's structure and ground state.", "r²SCAN puts the magnetic metals Cr, Fe and Co too low in energy beside many of their compounds, so one that has been made can seem unstable, most of all where that element is among its competing phases.", "r²SCAN can give a metal moments that are too large, or that the real one lacks, and can choose the wrong order."], "caution": "The crystal's structure or ground state is in some doubt; see the notes after the results.", "values": {"mean_charges_e": {"Y": 1.14, "Mg": -0.89, "Fe": -1.96}, "charges_of_unlike_sites_e": {"Y1": 1.05, "Y2": 1.16}, "mean_basin_volumes_Å3": {"Y": 21.6, "Mg": 35.9, "Fe": 29.1}}, "structure": {"cell": {"a": 17.659, "b": 7.33, "c": 7.354}, "sites": [["Y", "4a", 0, 0, 0], ["Y", "16g", 0.1173, 0.193, 0.3094], ["Mg", "8d", 0.2335, 0, 0], ["Fe", "8f", 0, 0.1045, 0.6057]], "relaxed_in": "r²SCAN", "starting_structure": "a calculated one from the Alexandria database"}, "ground_state": {"method": "r²SCAN", "program": "our DFT code", "energy_above_hull_meV_per_atom": 125, "magnetic_order": "antiferromagnetic"}, "notes_on_the_results": {"notes": ["The remaining notes are on the crystal's structure and ground state.", "In its magnetic order, a distortion strains the crystal by up to 1.0% and shifts atoms by up to 0.03 Å, which is averaged out in the structure that is given."]}, "run_times": {"this_property": ["Our DFT code, r²SCAN single point with Bader charges (36 atoms, 150 k-points, spin-polarised): 22 min on 16 vCPUs (Intel Xeon)."]}}